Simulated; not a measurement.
{"fragment": "Ni", "formula": "Ni", "covered_by": "CO*, 6 in the cell, or 5.7 a nm²", "face": "δ-Ni₂Si(100)", "about": "Part of a network of reactions for the thermal atomic layer deposition of Ni2Si on itself. The slab was cut from the crystal at rev-vdW-DF2's lattice (a = 5.016, b = 3.715, c = 7.040 Å), and is 6.9 Å thick, with its lowest 44% of atoms held and Ni outermost. In rev-vdW-DF2 it had the lowest surface energy, by only 1 to 3%, of 57 endings of 9 low-index faces that aren't polar, each in its smallest cell, at chemical potentials midway between those of the film's equilibria with its two neighbouring solids. In rev-vdW-DF2's tests of this slab with Cl, CO and an adatom, a finer k-mesh than the energies' moved an energy of adsorption by up to 0.007 eV (0.5%), a wider cell (where the site was the same) by 0.009 eV (0.7%), and more held layers by 0.07 eV (5.0%), where the percentages are of those energies' mean size. The film is taken to be this form of the crystal, though it may grow in another, or be amorphous.", "method": "Plane-wave PAW DFT in our DFT code. rev-vdW-DF2 made the structures and vibrations, from starts that learned potentials proposed, and r²SCAN+rVV10, optB88-vdW and RPBE are single points on those structures. optB88-vdW is close kin to rev-vdW-DF2, so their agreement shows little. RPBE has no dispersion, so it binds large fragments too weakly, to the slab and to each other. A star marks what is adsorbed. Energies are electronic, with no zero-point energy unless they say so. PET-MAD ran with D3 dispersion. The slab is Ni48Si24, with its lowest 32 atoms held, in a cell of 1.05 nm² by 22.5 Å, with a dipole correction. Its k-mesh is 2×2 shifted for structures and 3×3 for energies, which are extrapolated from a Gaussian smearing of 0.2 eV. Each energy had a search for lower electronic states. rev-vdW-DF2's also tested for a magnet, and the other methods have spin only where it found one. In a bond or a structure the slab's atoms are marked (s) and the layer's (l), and z is from the slab's highest atom under the layer alone. Atoms count as bonded within 1.22 times the sum of their covalent radii plus 0.1 Å, and hollows of different stacking aren't told apart. Wavenumbers are with the slab held still, so by the reduced mass the stretch of a bond to one of its atoms is too low, by up to about half where that atom is much the lighter. The layer is held still too, so the stretch of a heavy atom's bond to one of its light atoms can be several times too low. The layer's copies are spectators, and whatever the equation names is added to them. Every structure has that same count, which stay whole on the slab but are arranged anew, and its energy is taken against the layer alone, as its own search arranged it, which needn't be the lowest way. What is added can squeeze the spectators into the rest of a small cell, which can cost more than on a wide face at this coverage. Only a metal atom that is added, bare or in a complex, may bond to spectators, and not if one of its ligands is their like. Any other bond to one counts as another species, and so as another step. Whether such a layer would form, or last at a process's temperature, isn't tested here.", "the_layer_alone_in_rev-vdW-DF2": {"copies_by_their_bonds": {"C to 1 Ni": 6}}, "known_errors": ["Against 9 binding energies of H, O and small molecules on Ru, Rh and Ir, derived from measurements, the mean absolute error was 0.33 eV (29% of the mean size) in rev-vdW-DF2, 0.49 (43%) in r²SCAN+rVV10, 0.33 (29%) in optB88-vdW and 0.29 (25%) in RPBE. In rev-vdW-DF2, all of them were too strong. RPBE's error is mostly that of NH₃ and two alkanes, which it binds too weakly or not at all. In rev-vdW-DF2, 7 differences between them of over 0.2 eV (0.61 on average) were 25% off, and 100% had the right sign. So rev-vdW-DF2 missed our pass mark (0.2 eV and 25%, with differences under 50% off and 85% right in sign). Trends between faces are barely tested. No measured case had a halogen, a precursor or a large ligand, or was on Mo or a compound.", "That check is of clean faces. Among spectators only two values were checked, water's binding among O on Ru and CO's barrier to burning among O on Rh (with 0.44 of a layer, against the measured 0.5), and the mean absolute error was 0.18 eV (20% of the mean size) in rev-vdW-DF2, 0.33 (37%) in r²SCAN+rVV10, 0.18 (21%) in optB88-vdW and 0.27 (30%) in RPBE. These are too few for a pass.", "A lower arrangement may exist. A fragment that is no step's reactant has seldom had such a start.", "Of 161 random states and tops on covered faces, a search twice as long from another seed found one lower by over 0.1 eV for 29 (18%), by 1.12 eV at most, and only a higher one for 25. It found one for 1 of the 2 that had none.", "In 14 random cases with no spin in the narrower cells, VASP's r²SCAN+rVV10 gave the saddles' heights over their two ends within 0.008 eV of this program's on average (1.0% of their mean size), and 0.04 eV at worst."], "search": "The learned potential PET-MAD relaxed 60 starts, and then 32 changes to the lowest. Another learned potential relaxed the lowest again. DFT relaxed 5 of the proposed structures.", "reaction": "Ni(solid) → Ni*", "its_energy_eV": {"covered": {"rev-vdW-DF2": 0.01, "r²SCAN+rVV10": 0.1, "optB88-vdW": 0.04, "RPBE": 0.02, "range": "0.09 eV, of values near zero (0.09 eV without RPBE)", "signs": "too near zero to tell"}, "clean": {"rev-vdW-DF2": 0.06, "r²SCAN+rVV10": 0.2, "optB88-vdW": 0.02, "RPBE": -0.08}}, "rise_from_the_clean_face_eV": {"rev-vdW-DF2": -0.04, "r²SCAN+rVV10": -0.1, "optB88-vdW": 0.02, "RPBE": 0.09, "range": "0.19 eV, of values near zero (0.12 eV without RPBE)", "signs": "differ, but only by RPBE's"}, "in_rev-vdW-DF2": {"bonded": "Ni to 4 Ni and 2 Si; Ni to a spectator's C", "bonded_on_the_clean_face": "Ni to 4 Ni and 3 Si", "bonds_to_the_slab_Å": {"Ni1–Si(s)": [2.29, 2.35], "Ni1–Ni(s)": [2.39, 2.43, 2.62, 2.64]}, "bader_charge_e": 0.05, "work_function_eV": {"the_layer_alone": 5.7, "with_it": 5.76}, "wavenumbers_cm-1": "136 214 252", "to_the_nearest_spectators_Å": ["Ni1–C(l) 1.89", "Ni1–C(l) 3.61", "Ni1–C(l) 3.93"], "structure_Å": "Ni1 0.00 0.00 0.30; Ni(s) -0.35 -0.38 -2.07; Ni(s) 1.41 1.38 -1.42; Si(s) 1.97 -0.79 -0.69; Si(s) -0.79 1.85 -0.80; Ni(s) 0.33 -2.39 -0.77; Ni(s) -2.31 0.10 -0.30; C(l) -1.51 0.01 1.44; C(l) 0.45 3.27 1.78; C(l) 3.54 0.88 1.78"}, "run_times": ["a search for a fragment's layers with the learned potential PET-MAD (112 atoms): 4,357 s on 16 vCPUs (AMD EPYC).", "anneals by molecular dynamics, and relaxations with a learned potential, and not DFT (84 atoms): 110 s on one shared H100.", "relaxations with a learned potential, and not DFT, 2 runs (84 to 85 atoms): 2 to 3 s each on one shared H100.", "rev-vdW-DF2 relaxation of a slab in our DFT code, 10 runs (84 to 85 atoms): 111 to 640 s each on 16 vCPUs (AMD EPYC, Intel Xeon).", "rev-vdW-DF2 single point on a slab in our DFT code, with a search for lower electronic states, 3 runs (84 to 85 atoms): 34 to 335 s each on 16 vCPUs (AMD EPYC).", "a search for a fragment's poses with the learned potential PET-MAD (73 atoms): 58 s on 16 vCPUs (AMD EPYC).", "a search for a fragment's poses among spectators with the learned potential PET-MAD (85 atoms): 362 s on 16 vCPUs (AMD EPYC).", "r²SCAN+rVV10 single point on a slab in our DFT code, with a search for lower electronic states, 2 runs (84 to 85 atoms): 208 to 272 s each on 16 vCPUs (AMD EPYC, Intel Xeon).", "optB88-vdW single point on a slab in our DFT code, with a search for lower electronic states, 2 runs (84 to 85 atoms): 62 to 92 s each on 16 vCPUs (AMD EPYC).", "RPBE single point on a slab in our DFT code, with a search for lower electronic states, 2 runs (84 to 85 atoms): 33 to 42 s each on 16 vCPUs (AMD EPYC).", "rev-vdW-DF2 force constants of an adsorbate by finite differences in our DFT code (85 atoms): 204 s on 16 vCPUs (Intel Xeon)."]}